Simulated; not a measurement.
{"formula": "YPdCuSi2", "space_group": "I-4m2", "property": "optical response and colour of a metal", "method": {"name": "r²SCAN", "program": "dft", "known_error": "In our tests on 21 metals, its reflectance near 633 nm missed the measured one by 4 percentage points in the median, but by 19 to 28 in copper, TiN and AuAl₂, and in an earlier test by 38 in VN."}, "notes": ["The spectrum is that of independent particles, without local fields or spin–orbit coupling. The free electrons' damping isn't calculated, but taken as 0.1 eV. The transitions between bands are smeared by 0.1 eV, and their lifetimes, which would smooth peaks and dips, are left out.", "A reflectance is a flat surface's at normal incidence, and the colour is that of its mirror reflection in daylight. They and ε are means over polarisations. The film is free-standing and has that mean ε, and the sunlight is AM1.5G. The sphere is far smaller than the wavelength, and a value for a range is a mean over photon energy.", "r²SCAN puts the filled d bands of Cu too high, so any transitions from them begin too low, in a true metal by some tenths of an eV.", "The lowest plasmon is taken as the first energy at which ε₁ rises through zero with an ε₂ under 2, or under 5 if that zero is sharp. The strongest peak of energy loss can lie far higher. Over 8 eV ε₁ often grazes zero, so the plasmon can be many eV wide, and another zero could have counted. Its energy hasn't been tested against measurement."], "values": {"unscreened_plasma_energy_of_free_electrons_eV": 5.53, "least_unscreened_plasma_energy_over_polarisations_eV": 5.04, "polarisation_of_plasmon_and_onset": "along c", "lowest_plasmon_eV": 15.84, "interband_onset_eV": null, "reflectance_percent": {"450 nm": 40, "550 nm": 43, "633 nm": 50, "650 nm": 50}, "permittivity_at_633_nm": {"ε1": -2.0, "ε2": 13}, "interband_ε2": {"0.5 eV": 21, "0.75 eV": 24, "1 eV": 28, "1.25 eV": 17, "1.5 eV": 13, "2 eV": 12, "3 eV": 11, "5 eV": 7.7}, "plasmonic_quality_−ε1/ε2_at_633_nm": 0.15, "colour_CIELAB": {"L*": 72, "a*": 4, "b*": 5, "C*": 6}, "sunlight_absorbed_by_an_opaque_piece_percent": 44, "daylight_through_a_10_nm_film_percent": 37, "width_of_hyperbolic_range_eV": 0.0, "absorption_of_a_small_sphere_in_water_um2_per_um3": {"400 to 700 nm": 20, "700 to 1350 nm": 7.4}, "mean_interband_ε2_from_800_to_2500_nm": 21}, "structure": {"cell": {"a": 4.034, "c": 10.02}, "sites": [["Y", "2a", 0, 0, 0], ["Pd", "2c", 0, 0.5, 0.25], ["Cu", "2d", 0, 0.5, 0.75], ["Si", "4e", 0, 0, 0.3835]], "relaxed_in": "r²SCAN", "starting_structure": "a calculated one from the Open Quantum Materials Database"}, "ground_state": {"method": "r²SCAN", "program": "dft", "energy_above_hull_meV_per_atom": 0, "magnetic_order": "none"}, "notes_on_the_results": {"notes": ["The free electrons' plasma energy is 5.53 eV (5.0 across c and 6.4 along c). The plasmon is given for light polarised along c, where the crystal conducts best. That polarisation's ε₁ first rises through zero at 2.46 eV, but with an ε₂ of 9.1 that is too damped to count as a plasmon. The lowest zero that is sharp, or has little loss, is the plasmon at 15.84 eV.", "Up to 8 eV, the mean ε₂ of the transitions between bands has a local peak of 29 at 0.9 eV. For light polarised along c, the ε₂ of the transitions between bands is already over 1 at 0.3 eV, the lowest energy that is looked at, so no onset is given. A clear window, in which it stays under 1 just above the plasmon, is looked for only where the plasmon lies under 5 eV.", "At 633 nm, depending on the polarisation, it reflects 52% across c and 45% along c, a contrast of 6 points by the unrounded values.", "The absorption of a small sphere of it in water has no strong, clear peak between 0.5 and 5 eV, but rises to 56 μm² per μm³ by 5 eV. The sphere's plasmon needs ε₁ near −3.5 and a small ε₂.", "From 4.37 eV to 4.92 eV, ε₁ is negative for one polarisation and positive for another, and that is the widest of several such stretches. But to count as hyperbolic it has to be larger in size than ε₂ in both, and no such range is 0.05 eV wide. Within that stretch it comes nearest at 4.52 eV, where ε is −0.57 + 8.8i across c and 1.1 + 9.8i along c."]}, "run_times": {"this_property": ["r²SCAN single point with independent-particle optics (5 atoms, 864 k-points, 65 bands, k·p interpolation between the k-points): 49 s on 4 vCPUs (AMD EPYC)."]}}